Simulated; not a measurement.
{"formula": "LaSnO", "space_group": "P4/nmm", "property": "Bader charges", "method": {"name": "r²SCAN, with Bader's analysis of the density", "program": "our DFT code", "known_error": "In our tests on over 100 crystals, our DFT code's and VASP's mean charges of an element differed by 0.01 e in the median, and by about 0.3 e at most, in perchlorates, where our DFT code's match a calculation with all the electrons."}, "notes": ["A Bader charge is not an oxidation state: in a salt it's usually smaller, and in an alloy it also counts how the atoms share the space.", "Our own script averages the atoms' charges, and gives any maximum of the density on a bond between two like atoms of a non-metal or metalloid to those atoms.", "Electrons between the atoms, as in an electride, count as an atom's unless the density has a maximum there.", "The values leave out spin–orbit coupling."], "structure": {"origin_choice": 2, "cell": {"a": 4.091, "c": 8.41}, "sites": [["La", "2c", 0.25, 0.25, 0.1432], ["Sn", "2c", 0.25, 0.25, 0.5702], ["O", "2a", 0.75, 0.25, 0]], "relaxed_in": "r²SCAN", "starting_structure": "a calculated one from the Alexandria database"}, "values": {"mean_charges_e": {"La": 1.94, "Sn": -0.58, "O": -1.36}, "mean_basin_volumes_Å3": {"La": 21.2, "Sn": 35.1, "O": 14.1}}, "ground_state": {"method": "r²SCAN", "program": "our DFT code", "energy_above_hull_meV_per_atom": 0, "magnetic_order": "none"}, "run_times": {"this_property": ["Our DFT code, r²SCAN single point with Bader charges (6 atoms, 576 k-points): 10 s on 4 vCPUs (AMD EPYC)."]}}